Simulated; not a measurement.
{"formula": "LiAlSi2O6", "space_group": "C2/c", "property": "the elastic constants, and the bulk, shear and Young's moduli", "method": {"name": "small strains, starting from the crystal as relaxed in BEEF-vdW", "program": "VASP 6.6.1", "run_in": "BEEF-vdW", "as_run": ["VASP strained the relaxed crystal, in BEEF-vdW."], "in_general": "The cell is strained slightly along each independent direction, its atoms are relaxed, and the elastic constants are read from the stresses, in the ground state's own method and magnetic order. The moduli are Hill's means for a dense polycrystal at 0 K. They say how a perfect crystal gives at first, and nothing of when it yields or breaks. Our DFT code, VASP or ABINIT gives the forces and stresses, and our own scripts fit the constants to them. Outside our DFT code they also relax the atoms, and they correct VASP's stress for its cutoff."}, "notes": ["VASP strained the relaxed crystal, in BEEF-vdW."], "structure": {"cell": {"a": 9.647, "b": 8.465, "c": 5.272, "beta": 110.81}, "sites": [["Li", "4e", 0, 0.2298, 0.25], ["Al", "4e", 0, 0.596, 0.25], ["Si", "8f", 0.2068, 0.0931, 0.7395], ["O", "8f", 0.1096, 0.4166, 0.1416], ["O", "8f", 0.1338, 0.2652, 0.6989], ["O", "8f", 0.1458, 0.0187, 0.4315]], "relaxed_in": "BEEF-vdW", "starting_structure": "a measured one from the Crystallography Open Database"}, "values": {"bulk_modulus_in_GPa": 130, "shear_modulus_in_GPa": 74, "Young's_modulus_in_GPa": 186}, "notes_on_the_results": {"notes": ["Elastic constants in GPa (atoms relaxed under strains of about 1%, x along a and y in the plane of a and b): C₁₁ = 201, C₁₂ = 78.2, C₁₃ = 99.5, C₂₂ = 203, C₂₃ = 84.2, C₃₃ = 255, C₄₄ = 95.9, C₅₅ = 98.4, C₆₆ = 60.9, C₁₅ = 35.1, C₂₅ = 2.4, C₃₅ = −16.9, C₄₆ = 6.6.", "A polycrystal, by Hill's mean: bulk modulus 130 GPa, shear modulus 73.7 GPa, Young's modulus 186 GPa, Poisson's ratio 0.26."]}, "run_times": {"this_calculation": ["The learned potential PET-OMat, finite-difference Hessian to precondition DFT's relaxation, 9 runs (20 atoms): 8 to 13 s each on 4 vCPUs (AMD EPYC), summing to 90 s.", "VASP, BEEF-vdW relaxation in a fixed cell for the elastic constants, 9 runs (20 atoms, 96 k-points): from 2.2 min (3 steps) to 8.1 min (4 steps) on 32 vCPUs, summing to 35 min.", "Together these used 19 vCPU-hours."]}}